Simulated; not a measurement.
{"formula": "ScS", "space_group": "P6_3/mmc", "property": "relaxed structure and formation energy", "method": {"name": "r²SCAN", "program": "dft", "known_error": "On compounds other than oxides and halides in our tests, it missed measured formation enthalpies by 0.06 eV per atom and volumes by 1.6% on average. Its competing phases and elements may have used any of our builds. Put on one zero, their energies agreed within 0.13 meV per atom in nine of ten, but about one magnetic run in fifty ended in another state."}, "notes": ["A learned potential took the relaxation's first steps, and DFT finished it. No distortion of lower symmetry was looked for, except any that an order of spins or orbitals brings, so the crystal may be unstable against one.", "The hull is built from a list of measured and predicted phases of these elements, in the same method. Most of those were relaxed by a learned potential and then loosely by DFT, which in a few left the potential's cell as it was.", "In our tests the cohesive energies of 22 transition metals missed by 0.4 eV per atom on average, and a compound carries its elements' errors in proportion.", "The states at the Fermi level are averaged over about 0.1 eV.", "The formation energy is relative to hcp Sc (ferromagnetic in r²SCAN, unlike the real metal; the moments lower that metal by about 40 meV per Sc atom) and orthorhombic S₈."], "caution": "Some of these results are doubtful; see the notes after them.", "structure": {"cell": {"a": 3.623, "c": 6.347}, "sites": [["Sc", "2a", 0, 0, 0], ["S", "2c", "1/3", "2/3", 0.25]], "relaxed_in": "r²SCAN", "before_relaxation": {"source": "a calculated one from the Alexandria database", "space_group": "P6_3/mmc", "cell": {"a": 3.599, "c": 6.44}, "sites": [["Sc", "2a", 0, 0, 0], ["S", "2c", "1/3", "2/3", 0.25]]}}, "values": {"formation_energy_eV_per_atom": -2.063, "energy_above_hull_meV_per_atom": 60, "cohesive_energy_eV_per_atom": 5.55, "band_gap_eV": 0.0, "states_at_fermi_level_per_eV_per_atom": 0.54, "unenhanced_sommerfeld_coefficient_mJ_per_K2_per_mol_of_atoms": 1.26, "density_g_per_cm3": 3.55, "volume_Å3_per_atom": 18.03, "magnetic_order": "none", "dimensions_of_bonding": 3, "is_polar": false, "nearest_neighbours_Å": {"Sc–S": 2.63}, "neighbours": {"Sc": "6 S at 2.63 Å and 8 Sc (2 at 3.17 and 6 at 3.62 Å) [ScS₆ octahedron]", "S": "6 Sc at 2.63 Å"}, "lowest_mixture_of_other_formulas": [{"formula": "Sc5S6", "space_group": "C2/m", "share_of_atoms": 0.5, "formation_energy_eV_per_atom": -2.213, "structure_is_from": "Alexandria"}, {"formula": "Sc6S5", "space_group": "C2/m", "share_of_atoms": 0.5, "formation_energy_eV_per_atom": -1.926, "structure_is_from": "Alexandria"}], "energy_above_that_mixture_meV_per_atom": 7}, "measured": ["Measured on ScS (Fm-3m): Sommerfeld coefficient 2.58 mJ/(K² mol of atoms) (below 9 K, from the specific heat, on a polycrystal).", "Measured on ScS (Fm-3m): band gap 0 eV (metallic, no gap).", "Measured on ScS (Fm-3m): band gap 0 eV (a metal, no gap).", "Measured on ScS (Fm-3m): density 3.59 g/cm³ (pycnometry).", "Measured on ScS (Fm-3m): density 3.66 g/cm³ (x-ray).", "Measured on ScS (Fm-3m): formation enthalpy -413 kJ/mol (powder, 298 K, mass-loss Knudsen effusion).", "Measured on ScS (NaCl type, Fm-3m): formation enthalpy -413 kJ/mol, or -2.14 eV/atom (298 K).", "Measured on ScS (NaCl type, Fm-3m): formation enthalpy -413 kJ/mol (298 K).", "Measured on ScS (Fm-3m): volume 17.23 Å³/atom (diffraction)."], "notes_on_the_results": {"notes": ["Through its 6 S, Sc shares faces with 2 Sc, edges with 6 Sc, and corners with 12 Sc (Sc–S–Sc 133°).", "The crystal lies 60 meV per atom above another structure of this formula, one built by analogy with a form of ScTe, in space group P6_3/mmc too but with its atoms arranged differently. That structure has a formation energy of −2.123 eV per atom and 17.8 Å³ per atom, and is listed with 8 atoms in its primitive cell. On its own mesh of k-points, that structure's gap is zero in r²SCAN.", "Another structure of this formula, one from the Materials Project in space group Fm-3m, lies 45 meV per atom below the crystal.", "The relaxed crystal is itself among the listed phases, one built by analogy with a form of ScTe.", "No lower state came from starting with parallel or opposed spins."]}, "run_times": {"relaxation_and_ground_state": ["The learned potential PET-MAD, first guess at the structure, which DFT may not use (4 atoms): 13 s on 4 vCPUs (Intel Xeon).", "r²SCAN single point, 10 runs: from 4 s (4 atoms, 600 k-points, light settings) to 15 s (8 atoms, 300 k-points, spin-polarised, light settings) on 4 vCPUs (AMD EPYC), summing to 79 s.", "r²SCAN relaxation (4 atoms, 600 k-points, 4 steps): 8 s on 4 vCPUs (AMD EPYC).", "r²SCAN relaxation (4 atoms, 3,564 k-points, 5 steps): 9 s on 16 vCPUs (AMD EPYC).", "r²SCAN single point with band energies (4 atoms, 726 k-points, bands at 236 k-points): 8 s on 4 vCPUs (AMD EPYC).", "Together these used 9.6 vCPU-minutes."]}}